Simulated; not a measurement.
{"formula": "C6H16N2O6P2Pb", "space_group": "C2/c", "property": "spin–orbit splittings at the band edges", "method": {"name": "r²SCAN with spin–orbit coupling", "program": "dft", "known_error": "In our tests on 11 semiconductors with no atom heavier than tellurium, r²SCAN's split-off energies were typically 5% under the measured ones (in Carrier and Wei, arXiv:cond-mat/0403409), while its gaps are usually too narrow, and its spin splittings have had only one test against measurement (Sakano et al., arXiv:1205.3005)."}, "notes": ["The bands, and so the gap, were made self-consistent with spin–orbit coupling, with no atom moved.", "The crystal has an inversion, which with time reversal keeps every level twofold, so no band's spins are split.", "Coordinates of k are in the reciprocal axes of the conventional cell.", "The remaining notes are on the crystal's structure and ground state.", "The gap in r²SCAN+rVV10 is typically 20 to 30% too narrow, by our tests.", "With spin–orbit coupling a gap in r²SCAN+rVV10 is usually too narrow, so it needn't be nearer the real one than the gap without."], "structure": {"cell": {"a": 17.148, "b": 8.774, "c": 8.237, "beta": 105.54}, "sites": [["N", "8f", 0.0888, 0.2428, 0.3476], ["H", "8f", 0.0505, 0.1191, 0.1228], ["H", "8f", 0.0479, 0.2036, 0.5646], ["H", "8f", 0.0722, 0.0056, 0.3055], ["H", "8f", 0.1386, 0.3091, 0.5992], ["H", "8f", 0.1398, 0.1085, 0.5649], ["H", "8f", 0.1934, 0.1523, 0.945], ["H", "8f", 0.204, 0.1628, 0.3305], ["H", "8f", 0.1998, 0.3559, 0.3927], ["Pb", "4e", 0, 0.4834, 0.25], ["C", "8f", 0.0443, 0.113, 0.2509], ["C", "8f", 0.1048, 0.2138, 0.5299], ["C", "8f", 0.1671, 0.2672, 0.3078], ["P", "8f", 0.1585, 0.3372, 0.0955], ["O", "8f", 0.0822, 0.4339, 0.0505], ["O", "8f", 0.1425, 0.1985, 0.9694], ["O", "8f", 0.236, 0.4183, 0.0962]], "relaxed_in": "r²SCAN+rVV10", "starting_structure": "a measured one from the Crystallography Open Database"}, "values": {"r²SCAN_gap_without_the_coupling_eV": 4.36, "r²SCAN_gap_with_the_coupling_eV": 3.83, "valence_top_at": "Γ", "conduction_bottom_at": "zone-boundary point k = (1, 0, 0)", "valence_spin_splitting_meV": 0, "valence_spin_splitting_coefficient_α_eV_Å": 0, "conduction_spin_splitting_meV": 0, "conduction_spin_splitting_coefficient_α_eV_Å": 0}, "ground_state": {"method": "r²SCAN+rVV10", "program": "dft", "energy_above_hull_meV_per_atom": 126, "magnetic_order": "none"}, "notes_on_the_results": {"notes": ["Without the coupling, the conduction edge at the zone-boundary point k = (1, 0, 0) has three levels within 668 meV. With it, the second pair of levels there lies 581 meV higher than the first, and the third 1.05 eV higher. The closest fit to one threefold level has a split-off energy of 660 meV. That doesn't count as a value, since levels so far apart may be unrelated, and fit by chance.", "Without the coupling, the valence edge isn't a threefold level that lies clear of the other bands, so it gets no split-off energy."]}, "run_times": {"this_property": ["r²SCAN single point, 2 runs (66 atoms): 9 s (24 k-points) and 17 s (72 k-points) on 16 vCPUs (AMD EPYC).", "r²SCAN single point with band energies, 2 runs (66 atoms, 24 k-points): 17 s (bands at 29 k-points) and 23 s (bands at 54 k-points) on 16 vCPUs (AMD EPYC).", "r²SCAN+SOC single point with band energies (66 atoms, 24 k-points, with a search for the band edges over many further k-points): 41 s on 16 vCPUs (AMD EPYC).", "Together these used 29 vCPU-minutes."]}}